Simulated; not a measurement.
{"formula": "Th3Sb4", "space_group": "I-43d", "property": "electronic permittivity and Born charges", "method": {"name": "HSE06 perturbation theory, with the ions held, on the structure from r²SCAN+rVV10", "program": "dft", "known_error": "In our tests of HSE06 on 19 crystals without moments, the electronic permittivity was typically 2% from the measured one, and at worst 35% too low."}, "notes": ["The indices and the reflectance, at normal incidence, hold well below the gap and above the vibrations, and the polarisability is by Clausius and Mossotti's relation.", "Tensors have x along a and y in the plane of a and b, and a Born tensor is that of the atom at its site's listed position, with a row for each direction of the field.", "The structure's stability wasn't tested in HSE06.", "The remaining notes are on the crystal's structure and ground state.", "The ground state's two gaps alone don't show whether spin–orbit coupling has inverted the bands.", "With spin–orbit coupling a gap in r²SCAN+rVV10 is usually too narrow, unless the bands are inverted, so it needn't be nearer the real one than the gap without."], "caution": "Some of these results are doubtful; see the notes after them.", "values": {"electronic_permittivity": 26.0, "refractive_index": 5.1, "principal_refractive_indices": [5.098, 5.098, 5.098], "birefringence": 0.0, "reflectance_below_the_gap": 0.452, "electronic_polarisability_Å3_per_formula_unit": 44.6, "electronic_permittivity_tensor": [[26.0, 0, 0], [0, 26.0, 0], [0, 0, 26.0]], "born_charges_e": [{"site": "Th", "mean": 4.76, "tensor": [[4.99, 0, 0], [0, 4.65, -0.34], [0, 0.34, 4.65]]}, {"site": "Sb", "mean": -3.57, "tensor": [[-3.57, -0.54, -0.09], [-0.09, -3.57, -0.54], [-0.54, -0.09, -3.57]]}]}, "structure": {"cell": {"a": 9.423}, "sites": [["Th", "12a", 0.375, 0, 0.25], ["Sb", "16c", 0.0794, 0.0794, 0.0794]], "relaxed_in": "r²SCAN+rVV10", "starting_structure": "a measured one from the Crystallography Open Database"}, "ground_state": {"method": "r²SCAN+rVV10", "program": "dft", "energy_above_hull_meV_per_atom": 0, "magnetic_order": "none"}, "notes_on_the_results": {"notes": ["Where the gap without exact exchange is narrow or closed, as it is here, HSE06's electronic permittivity can be far off.", "Spin–orbit coupling more than halves the gap in r²SCAN+rVV10, so these values, which leave it out, may be far off.", "The remaining notes are on the crystal's structure and ground state.", "In r²SCAN+rVV10, a gap as narrow as this crystal's is often half the real one, or less."]}, "run_times": {"this_property": ["HSE06 single point (14 atoms, 3×3×3 k-mesh): 37 s on 16 vCPUs (AMD EPYC).", "HSE06 DFPT permittivity and Born charges with their ground state (14 atoms, 3×3×3 k-mesh, 10×10×10 k-mesh for the field's response in a reduced basis, 2×2×2 k-mesh for the exact exchange in that response): 26 min on 32 vCPUs (Intel Xeon).", "Together these used 14 vCPU-hours."]}}